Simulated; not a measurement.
{"formula": "AgGaO2", "space_group": "R-3m", "property": "point defect", "of": {"defect": "interstitial H"}, "method": {"name": "r²SCAN supercell at one k-point, searched from several starting structures in PBEsol, corrected for its size, and set against HSE06's band edges, with the energies of the states that are stable or nearly so from a larger supercell of 140 atoms", "program": "VASP 6.6.1, with our DFT code for the band edges and the permittivity, and pydefect 0.10.1 for the correction", "known_error": "Hydrogen's levels were 0.07 eV from measured ones on average in eight semiconductors; formation energies were 0.5 eV off for Schottky and Frenkel pairs, nearly all in halides, and a like calculation of neutral oxygen vacancies was 0.8 eV off; those tests had no larger supercell."}, "notes": ["Charges from +1 to −1 were calculated, in a supercell of 72 atoms whose images lie 9.7 Å apart. There, at one mean-value k-point, away from Γ, VASP relaxed 14 defect structures with PBEsol, and then, with r²SCAN, the best at each charge that the defect held. A relaxation stops, often at its first step in the second functional, once it is predicted to gain under 4 meV more in the first or 8 meV in the second, and that gain is counted. One that runs out of steps may have up to 50 meV left. The size correction (after Kumagai and Oba) uses a static permittivity of 8.3 to 11.8 by axis.", "Steam and hydrogen's other gaseous compounds are counted only as solids at 0 K, so in a crystal that hydrogen reduces easily the true formation energy is higher.", "Only its likeliest places were calculated, so a lower one may have been missed. Only the nearest neighbours are listed, so longer bonds may be left out.", "The remaining notes are on the crystal's structure and ground state.", "r²SCAN puts Cu's and Ag's filled d levels too high, so such a compound's gap is typically 0.8 to 1.5 eV too narrow, and can close."], "values": {"host_band_gap_eV": 2.02, "stable_charges": [1, 0], "transition_levels": [{"charges": "+1/0", "above_valence_band_eV": 1.98, "below_conduction_band_eV": 0.04, "kind": "shallow donor"}], "formation_energy_with_fermi_level_at_valence_band_top_eV": {"+1": 0.44, "0": 2.42, "-1": 4.95}, "formation_energy_with_fermi_level_in_mid_gap_eV": 1.45, "growth_for_these_energies": {"chemical_potentials_from_elements_at_0_K_eV": {"H": -1.2}, "in_equilibrium_with": ["elemental Ag", "solid Ga₂O₃ from the Materials Project", "solid GaO(OH) from the Materials Project"]}}, "structure": {"cell": {"a": 2.984, "c": 18.626}, "sites": [["Ag", "3a", 0, 0, 0], ["Ga", "3b", 0, 0, 0.5], ["O", "6c", 0, 0, 0.1128]], "relaxed_in": "r²SCAN", "starting_structure": "a calculated one from the Open Quantum Materials Database"}, "ground_state": {"method": "r²SCAN", "program": "our DFT code", "energy_above_hull_meV_per_atom": 0, "magnetic_order": "none"}, "notes_on_the_results": {"notes": ["Aligned by the mean electrostatic potential, HSE06's valence-band top lies 0.67 eV below r²SCAN's, and its conduction-band bottom 0.26 eV above r²SCAN's, whose gap is 1.09 eV with the supercell's settings. Unless it is said below, a deep level stays put while those edges move, so its depth changes by that edge's shift.", "With r²SCAN, VASP also relaxed the states that are stable or nearly so in a larger supercell, of 140 atoms whose images lie 12.9 Å apart, and corrected them likewise. That changed their energies by 0.00 eV at +1. The results include those changes, while the structures and any other state's energy are the first cell's. Counting from the valence-band top, the first cell alone gave (+1/0) shallow, about 0.044 eV from the conduction-band bottom by a hydrogen-like model.", "The level (+1/0) is shallow: no deeper state of its electron was found by a search that began in PBEsol, and a hydrogen-like model with a calculated band mass of 0.36 free-electron masses binds it by roughly 0.044 eV. No negative state was found to be stable in the gap (though the crossing (+1/−1) lies only 0.23 eV inside the conduction band).", "At a charge of +1, it has 1 O at 0.98 Å.", "At a charge of −1 it or the atoms near it can rearrange, but the best such structure that was found misses being stable by 0.51 eV where it comes nearest: it has 3 Ag at 1.83 Å.", "By these energies the crystal can't form from O₂ at 1000 K and 1 bar (−1.10 eV for O), so the growth that needs the least of that gas is taken, whether or not it is the best. From H₂ gas at 1000 K and 1 bar, whatever else that would form, H⁺ costs −0.05 eV with the Fermi level at the valence-band top."]}, "run_times": {"this_property": ["Our DFT code, r²SCAN single point (4 atoms, 256 k-points): 5 s on 4 vCPUs (AMD EPYC).", "Our DFT code, HSE06 single point with band energies (4 atoms, 432 k-points, bands at 1 k-point): 19 s on 16 vCPUs (AMD EPYC).", "Our DFT code, r²SCAN single point with band energies (4 atoms, 400 k-points, bands at 4 k-points): 6 s on 4 vCPUs (AMD EPYC).", "Our DFT code, r²SCAN DFPT Γ-point phonons, permittivity and Born charges with their ground state (4 atoms, 432 k-points, further k-points of its own for the field's response): 28 s on 4 vCPUs (AMD EPYC).", "pydefect, finite-size charge corrections, 15 runs: 2 to 3 s each on 4 vCPUs (Intel Xeon), summing to 34 s.", "Its runs, timed or not, include those on the perfect crystal, and any on an element, but not those behind its hull of competing phases."]}}